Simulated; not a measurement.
{"formula": "CuAlS2", "space_group": "P-4m2", "property": "point defect", "of": {"defect": "Cu on Al's site"}, "method": {"name": "r²SCAN supercell at one k-point, searched from several starting structures in PBEsol, corrected for its size, and set against HSE06's band edges", "program": "VASP 6.6.1, with our DFT code for the band edges and the permittivity, our DFT code for the search for higher spins, and pydefect 0.10.1 for the correction"}, "notes": ["Charges from +2 to −4 were calculated, in a supercell of 48 atoms whose images lie 9.9 Å apart. There, at one mean-value k-point, away from Γ, VASP relaxed 21 defect structures with PBEsol, and then, with r²SCAN, the best at each charge that the defect held. A relaxation stops, often at its first step in the second functional, once it is predicted to gain under 4 meV more in the first or 8 meV in the second, and that gain is counted. One that runs out of steps may have up to 50 meV left. The size correction (after Kumagai and Oba) uses a static permittivity of 7.7 to 8.2 by axis.", "Where Cu has a partly filled d or f shell, its levels are less sure, since r²SCAN misplaces such a shell.", "The remaining notes are on the crystal's structure and ground state.", "r²SCAN puts Cu's and Ag's filled d levels too high, so such a compound's gap is typically 0.6 to 1.1 eV too narrow, and can close."], "caution": "Some of these results are doubtful; see the notes after them.", "values": {"host_band_gap_eV": 2.76, "stable_charges": null, "transition_levels": [{"charges": "0/-1", "above_valence_band_eV": null, "below_conduction_band_eV": null}, {"charges": "-1/-2", "above_valence_band_eV": null, "below_conduction_band_eV": null}], "formation_energy_with_fermi_level_at_valence_band_top_eV": {"0": null, "-1": null, "-2": 2.81}, "formation_energy_with_fermi_level_in_mid_gap_eV": null, "growth_for_these_energies": {"favours_the_defect": "most", "chemical_potentials_from_elements_at_0_K_eV": {"Cu": 0.0, "Al": -2.54}, "in_equilibrium_with": ["solid Cu₂AlS₃ from Alexandria"]}, "opposite_growth": {"chemical_potentials_from_elements_at_0_K_eV": {"Cu": 0.0, "Al": -1.15}, "in_equilibrium_with": ["elemental Cu", "solid CuAl₅S₈ from the Materials Project"], "adds_to_formation_energy_eV": 1.39}, "unpaired_electrons": {"0": null, "-1": 1, "-2": 0}}, "structure": {"cell": {"a": 3.709, "c": 5.326}, "sites": [["Cu", "1a", 0, 0, 0], ["Al", "1c", 0.5, 0.5, 0.5], ["S", "2g", 0, 0.5, 0.2529]], "relaxed_in": "r²SCAN", "starting_structure": "a calculated one from the Open Quantum Materials Database"}, "ground_state": {"method": "r²SCAN", "program": "our DFT code", "energy_above_hull_meV_per_atom": 13, "magnetic_order": "none"}, "notes_on_the_results": {"notes": ["Aligned by the mean electrostatic potential, HSE06's valence-band top lies 0.79 eV below r²SCAN's, and its conduction-band bottom level with r²SCAN's, whose gap is 1.97 eV with the supercell's settings. Unless it is said below, a deep level stays put while those edges move, so its depth changes by that edge's shift.", "It isn't known whether the defect can turn positive.", "At a charge of −2, it has 4 S at 2.30 Å, where Al had 4 S at 2.27 Å. At a charge of −1, with one unpaired electron, it has 4 S at 2.30 Å, where Al had 4 S at 2.27 Å. At a charge of 0, with two unpaired electrons, it has 4 S at 2.28 Å, where Al had 4 S at 2.27 Å.", "Where a closed shell's last filled and first empty orbitals lay close in energy and were at least partly localised, our DFT code relaxed it in r²SCAN both without spin and as a triplet. For the charge of 0, where they lay 0.04 eV apart, the triplet was then relaxed in VASP too, and there it lies 0.08 eV lower than the closed shell, and so takes its place. So the spin at 0 is unsure in r²SCAN. No state with opposed spins and no net moment was sought.", "The following capture's numbers are only for information, and aren't settled, since the energy of one of its two charges isn't. At a charge of −2 the defect can capture a hole from the valence-band top, which frees 1.61 eV. The atoms then move, by 0.5 amu^½ Å in mass-weighted distance, and give 0.11 eV to phonons, so the emission peaks at 1.50 eV. Of that relaxation, 0.08 eV is the correction for the cell's size, mostly for the ions' polarisation beyond it. The motion and its forces are only those within the cell. They relax too little within the cell for the phonons' energy to be told from noise, but by a classical estimate the band is 0.18 eV wide at half its height at 300 K. As it came, that energy is 47 meV, for a Huang–Rhys factor of 2.3, which is only for information. The two states' parabolas cross 5.3 eV up, which is the classical barrier to capture without light. Any error in HSE06's gap passes into these energies.", "This method gives each carrier all of its band edge's move from r²SCAN to HSE06, or none of it, though a carrier may really take a part. Carriers that several atoms near the defect share are given none, which may leave the calculated state too low at a charge of +2, +1, 0 and −1. Carriers in a wide orbital are given all of it, which raises the calculated state by 2.4 eV at a charge of +2 and 0.8 eV at +1, and may be too much. So the energy at a charge of +2, +1, 0 or −1 turns on that, and isn't settled. That leaves the list of stable charges, the formation energy in mid-gap and the levels (0/−1) and (−1/−2) unsettled.", "These numbers aren't settled, and are only for information. The charges that came out stable are 0, −1 and −2. With the Fermi level at the valence-band top, the formation energy came out at 2.04 eV at a charge of +2, 0.50 eV at +1, 0.22 eV at 0 and 1.20 eV at −1. Counted from the valence-band top, the runs put the level (0/−1) at 0.98 eV and the level (−1/−2) at 1.61 eV. In mid-gap the formation energy came out at −0.17 eV.", "With the Fermi level less than 1.35 eV below the conduction-band bottom its energy is below zero, so it would form until it had pushed the Fermi level back.", "Each charge's spin was chosen at a k-point that splits degenerate levels, and in PBEsol unless another came close there or a triplet was run as above, so a higher one may be the true one. Only the nearest neighbours are listed, so longer bonds may be left out. HSE06 often makes so wide a gap too narrow, by a few tenths of an eV or, in the widest, by over 2 eV, so levels may lie further from one edge or both than is given, and one just inside the true gap may be missed. The edges' error also passes into the formation energies of charged states, and of those with a shallow or localised carrier.", "The remaining notes are on the crystal's structure and ground state.", "The crystal lies 13 meV per atom above another structure of this formula, a measured one (COD 9009930) in space group I-42d."], "on_the_method": {"known_error": "This sort of defect wasn't checked systematically, but donors' levels deeper than 0.1 eV were 0.4 eV from measured ones on average, and anion vacancies' 0.6 eV; formation energies were 0.5 eV off for Schottky and Frenkel pairs, nearly all in halides, and a like calculation of neutral oxygen vacancies was 0.8 eV off."}}, "run_times": {"this_property": ["Our DFT code, r²SCAN single point (4 atoms, 108 k-points): 5 s on 4 vCPUs (AMD EPYC).", "Our DFT code, HSE06 single point with band energies (4 atoms, 108 k-points, bands at 1 k-point): 11 s on 16 vCPUs (AMD EPYC).", "Our DFT code, r²SCAN single point with band energies (4 atoms, 256 k-points, bands at 4 k-points): 6 s on 4 vCPUs (AMD EPYC).", "Our DFT code, r²SCAN DFPT Γ-point phonons, permittivity and Born charges with their ground state (4 atoms, 192 k-points, further k-points of its own for the field's response): 41 s on 4 vCPUs (AMD EPYC).", "pydefect, finite-size charge corrections, 31 runs: 2 to 4 s each on 4 vCPUs, summing to 68 s.", "Our DFT code, r²SCAN relaxation of a supercell's atoms, to compare its spins, 2 runs (48 atoms, 1 k-point): 19 s (1 step) and 65 s (spin-polarised, 2 steps) on 4 vCPUs (Intel Xeon).", "Its runs, timed or not, include those on the perfect crystal, and any on an element, but not those behind its hull of competing phases."]}}